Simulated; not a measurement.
{"step": "AlCpI* → Al(Cp)* + I*", "abbreviations": {"Cp": "cyclopentadienyl, C5H5"}, "face": "Al₃Ti(110)", "about": "Part of a network of reactions for the thermal atomic layer deposition of Al3Ti on itself. The slab was cut from the crystal at rev-vdW-DF2's lattice (a = 3.833, c = 8.610 Å), and is 8.1 Å thick, with its lowest 57% of atoms held and Al outermost. In rev-vdW-DF2 it had the lowest surface energy of 23 endings of 9 low-index faces that aren't polar, each in its smallest cell, at chemical potentials midway between those of the film's equilibria with its two neighbouring solids. In rev-vdW-DF2's tests of this slab with Cl, CO and an adatom, a finer k-mesh than the energies' moved an energy of adsorption by up to 0.03 eV (1.9%), a wider cell (where the site was the same) by 0.007 eV (0.5%), and more held layers by 0.07 eV (4.5%), where the percentages are of those energies' mean size.", "method": "Plane-wave PAW DFT in our DFT code. rev-vdW-DF2 made the structures and vibrations, from starts that learned potentials proposed, and r²SCAN+rVV10, optB88-vdW and RPBE are single points on those structures. optB88-vdW is close kin to rev-vdW-DF2, so their agreement shows little, and RPBE has no dispersion, so it binds large fragments too weakly. A star marks what is adsorbed. Each fragment is alone in its cell on a clean face, where a film that grows is crowded and rough. Energies are electronic, with no zero-point energy unless they say so. The slab is Al66Ti18, with its lowest 48 atoms held, in a cell of 1.40 nm² by 25 Å, with a dipole correction. Its k-mesh is 2×2 shifted for structures and 3×3 shifted for energies, which are extrapolated from a Gaussian smearing of 0.2 eV. Each energy had a search for lower electronic states. rev-vdW-DF2's also tested for a magnet, and the other methods have spin only where it found one. Wavenumbers are with the slab held still, so by the reduced mass the stretch of a bond to one of its atoms is too low, by up to about half where that atom is much the lighter. Reactants and products are each at their lowest found, and apart, from runs that aren't among those timed here. Atoms count as bonded within 1.22 times the sum of their covalent radii plus 0.1 Å, and hollows of different stacking aren't told apart.", "search": "The learned potential PET-MAD began 18 scans and 40 guesses with the bonds half made, and refined the lowest, which it also tried at 24 other places. Another learned potential climbed from 32 copies of the lowest tops. DFT tried 2 of the lowest paths, and a lower one may exist. Moves between sites and conformers are taken to be faster than the step. One calculator jumped between all these structures, which is the likely cause of any warning on its trajectory's energy.", "known_errors": ["Against 15 barriers of small molecules on Ru, Rh, Ir and NiAl, derived from measurements (three are those of functionals that match molecular beams, one of them RPBE), the mean absolute error was 0.41 eV (46% of the mean size) in rev-vdW-DF2, 0.50 (55%) in r²SCAN+rVV10, 0.35 (39%) in optB88-vdW and 0.16 (18%) in RPBE. On average rev-vdW-DF2 put the 7 from the gas 0.56 eV (77%) too low, the 5 splittings on the surface 0.29 eV (31%) too low and the 3 recombinations 0.28 eV (22%) too high. In rev-vdW-DF2, 29 differences between them of over 0.2 eV (0.87 on average) were 58% off, and 86% had the right sign. So rev-vdW-DF2 missed our pass mark (0.2 eV and 25%, with differences under 50% off and 85% right in sign). RPBE met it. Trends between faces are barely tested. No measured case had a halogen, a precursor or a large ligand, or was on Mo or a silicide.", "In all 26 whole reactions that were checked against tabulated enthalpies (of metal halides, carbonyls and RuO₄), all four methods put the way from the gaseous precursor to the film too far uphill, by a mean 1.6 to 1.9 eV a molecule (47% to 57% of the mean size). Their spread doesn't show this error, and how it's shared among the steps is unknown.", "A random 162 steps were searched again on PET-MAD alone, about three times as hard and from another seed. In rev-vdW-DF2 its top was over 0.1 eV lower (about 14% of a typical barrier) in 24, and that much higher in 11. Only 10 of the lower ones were converged saddles that lead to the products, and those were at most 0.5 eV lower.", "As a test of the program alone, VASP made r²SCAN+rVV10 single points on the same structures for 1099 steps of smaller fragments without spin. Its barriers differed from our DFT code's by a mean 0.004 eV (0.6% of their mean size), and by at most 0.03."], "outcome": "On the lowest proposed path DFT couldn't converge this step's saddle, so the barrier is only an estimate, which may be too high or too low. The top is no stationary point: DFT relaxed it with its reacting coordinates held where PET-MAD's path was highest, and with springs on any other bond within the adsorbate that was about to part. Its distances from the slab were held too, as a first relaxation slid away from that point or was otherwise unsound. ", "reaction_energy_eV": {"rev-vdW-DF2": 0.11, "r²SCAN+rVV10": 0.01, "optB88-vdW": 0.12, "RPBE": -0.12, "range": "0.24 eV, of values near zero (0.11 eV without RPBE)", "signs": "differ, but only by RPBE's"}, "in_rev-vdW-DF2": {"apart": {"AlCpI*": "Al to 4 Al and 1 Ti; I to 1 Al", "Al(Cp)*": "Al to 4 Al and 1 Ti", "I*": "I to 2 Al"}, "at_the_top": {"bonds_to_the_slab_Å": {"Al1–Ti(s)": [2.49], "Al1–Al(s)": [2.68, 2.84, 2.87, 2.97], "C8–Al(s)": [2.44], "C10–Al(s)": [2.52], "I12–Al(s)": [2.78, 2.86]}, "own_bonds_Å": {"Al1–C4": 2.11, "C2–C4": 1.45, "C4–C6": 1.45, "C6–C8": 1.4, "C2–C10": 1.4, "C8–C10": 1.44}, "bader_charge_e": -1.18, "bader_charges_e": {"Al1": 0.33, "C2": -0.11, "C4": -0.47, "C6": -0.13, "C8": -0.23, "C10": -0.2, "I12": -0.71}, "work_function_eV": {"clean": 4.3, "with_it": 3.92}, "d_band_centre_of_the_bonded_atoms_when_clean_eV": 1.23, "largest_move_of_a_slab_atom_Å": 0.15, "wavenumbers_cm-1": "27 35 59 71 80 96 115 157 206 210 230 399 575 602 721 749 761 812 818 849 866 971 981 1040 1048 1086 1230 1306 1355 1388 1430 3086 3106 3114 3122 3131", "structure_Å": "Al1 0.00 0.00 1.16; C2 1.26 1.73 2.82; H3 2.30 1.42 2.97; C4 0.11 0.89 3.06; H5 0.11 0.02 3.72; C6 -1.06 1.71 2.78; H7 -2.09 1.40 2.92; C8 -0.62 2.96 2.33; H9 -1.25 3.84 2.17; C10 0.82 2.97 2.37; H11 1.44 3.85 2.19; I12 2.81 -1.98 2.48; Ti(s) 0.21 0.18 -1.32; Al(s) -1.21 -2.13 0.07; Al(s) 1.57 2.27 0.06; Al(s) 1.56 -2.08 0.00; Al(s) -1.19 2.35 0.04; Al(s) 4.30 -2.01 0.04"}}, "run_times": ["a search for a fragment's poses with the learned potential PET-MAD (96 atoms): 952 s on 16 vCPUs (AMD EPYC).", "a search for a step's saddles with the learned potential PET-MAD (96 atoms): 898 s on 16 vCPUs (AMD EPYC).", "rev-vdW-DF2 search for a saddle and its ends in our DFT code, with the learned potential PET-MAD choosing the steps, 3 runs (96 atoms): 664 to 1,802 s each on 16 vCPUs (AMD EPYC, Intel Xeon).", "rev-vdW-DF2 relaxation of a slab in our DFT code (84 atoms): 22 s on 16 vCPUs (AMD EPYC).", "rev-vdW-DF2 single point on a slab in our DFT code, with a search for lower electronic states, 3 runs (84 to 96 atoms): 16 to 232 s each on 16 vCPUs (AMD EPYC, Intel Xeon).", "r²SCAN+rVV10 single point on a slab in our DFT code, with a search for lower electronic states, 2 runs (84 to 96 atoms): 87 to 241 s each on 16 vCPUs (AMD EPYC, Intel Xeon).", "optB88-vdW single point on a slab in our DFT code, with a search for lower electronic states, 2 runs (84 to 96 atoms): 23 to 42 s each on 16 vCPUs (AMD EPYC).", "RPBE single point on a slab in our DFT code, with a search for lower electronic states, 2 runs (84 to 96 atoms): 21 to 34 s each on 16 vCPUs (AMD EPYC).", "searches for saddles and their ends with a learned potential, and not DFT (96 atoms): 19 s on one shared H100.", "rev-vdW-DF2 relaxation of a held top in our DFT code, with the learned potential PET-MAD choosing the steps (96 atoms): 69 s on 16 vCPUs (Intel Xeon).", "rev-vdW-DF2 force constants of an adsorbate by finite differences in our DFT code, 2 runs (96 atoms): 1,315 to 1,326 s each on 16 vCPUs (Intel Xeon)."]}